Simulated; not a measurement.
{"formula": "Ba3Sn2P4", "space_group": "P2_1/c", "property": "surface energy and band edges", "of": {"face": "(0 1 0)", "termination": "Sn, with P at 0.77 Å beneath it as cut"}, "method": {"name": "r²SCAN+rVV10 on a slab", "program": "dft"}, "notes": ["The cut breaks 7.1 Ba–P (3.33 to 3.35 Å) and 7.1 Sn–P (2.55 to 2.57 Å) bonds per nm², for the two new faces together.", "The slab is bare and stoichiometric. A learned potential (PET-OMat) chose its cut and starting positions, from which r²SCAN+rVV10 relaxed it, with its middle held.", "The values leave out spin–orbit coupling."], "caution": "Some of these results are doubtful; see the notes after them.", "structure": {"cell": {"a": 7.915, "b": 19.515, "c": 7.745, "beta": 112.54}, "sites": [["Ba", "4e", 0.2082, 0.1823, 0.0068], ["Ba", "4e", 0.2604, 0.0664, 0.5129], ["Ba", "4e", 0.2633, 0.5597, 0.5092], ["Sn", "4e", 0.2098, 0.6217, 0.0214], ["Sn", "4e", 0.3158, 0.7421, 0.8919], ["P", "4e", 0.0014, 0.553, 0.7528], ["P", "4e", 0.0425, 0.682, 0.2125], ["P", "4e", 0.4933, 0.5647, 0.243], ["P", "4e", 0.4905, 0.2028, 0.7919]], "relaxed_in": "r²SCAN+rVV10", "starting_structure": "a calculated one from the Materials Project", "slab": {"atoms": 36, "thickness_A": 19.5, "surface_cell": {"a": 7.75, "b": 7.92, "gamma": 112.5}}}, "values": {"surface_energy_J_per_m2": null, "ionisation_energy_eV": null, "electron_affinity_eV": null}, "ground_state": {"method": "r²SCAN+rVV10", "program": "dft", "energy_above_hull_meV_per_atom": 0, "magnetic_order": "none"}, "notes_on_the_results": {"notes": ["More than 3.5 Å below the face, neighbouring atoms move 0.8 Å against each other as the slab relaxes, so it may no longer be a piece of this crystal. So its figures are unreliable, and none is given as a value.", "The remaining notes are on the crystal's structure and ground state.", "At its size, the gap in r²SCAN+rVV10 is typically 20 to 40% too narrow, by our tests, and can be under half the real one."], "on_the_method": {"known_error": "None applies, since it gives no value."}}, "run_times": {"this_property": ["The learned potential PET-OMat, first guess at the structure, which DFT may not use (36 atoms): 8 s on 4 vCPUs (AMD EPYC).", "The learned potential PET-OMat, screening and relaxations of candidate slabs, 4 runs: from 72 s (at most 128 atoms, 1 face) to 7.6 min (at most 128 atoms, 13 faces) on 16 vCPUs (AMD EPYC), summing to 16 min.", "r²SCAN+rVV10 relaxation in a fixed cell, 5 runs (cell with vacuum): from 31 s (36 atoms, 9 k-points, 5 steps) to 3.0 min (108 atoms, 6 k-points, 7 steps) on 16 vCPUs (AMD EPYC), summing to 6.6 min.", "r²SCAN+rVV10 single point, 13 runs: from 14 s (36 atoms, 18 k-points) to 4.3 min (72 atoms, 49 k-points, cell with vacuum) on 16 vCPUs (AMD EPYC), summing to 14 min.", "r²SCAN+rVV10 single point with band energies, 4 runs: from 11 s (36 atoms, 10 k-points, bands at 1 k-point) to 4.0 min (108 atoms, 8 k-points, bands at 10 k-points, cell with vacuum) on 16 vCPUs (AMD EPYC), summing to 8.2 min.", "HSE06 single point with band energies (36 atoms, 6 k-points, bands at 3 k-points): 39 s on 32 vCPUs (AMD EPYC).", "HSE06 single point, 2 runs (72 atoms, cell with vacuum): 2.6 min (2 k-points) and 4.8 min (3 k-points) on 16 vCPUs (AMD EPYC).", "Together these used 14 vCPU-hours.", "These runs were for 4 cuts of its faces together."]}}